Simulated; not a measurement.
{"formula": "AgAl5Se8", "space_group": "P-42m", "property": "spin–orbit splittings at the band edges", "method": {"name": "r²SCAN with spin–orbit coupling", "program": "dft", "known_error": "In our tests on 11 semiconductors with no atom heavier than tellurium, r²SCAN's split-off energies were typically 5% under the measured ones (in Carrier and Wei, arXiv:cond-mat/0403409), while its gaps are usually too narrow, and its spin splittings have had only one test against measurement (Sakano et al., arXiv:1205.3005)."}, "notes": ["The bands, and so the gap, were made self-consistent with spin–orbit coupling, with no atom moved.", "The remaining notes are on the crystal's structure and ground state.", "r²SCAN+rVV10 puts Cu's and Ag's filled d levels too high, so such a compound's gap is typically 0.6 to 1.1 eV too narrow, and can close."], "structure": {"cell": {"a": 5.447, "c": 11.552}, "sites": [["Ag", "1a", 0, 0, 0], ["Al", "1b", 0.5, 0.5, 0.5], ["Al", "4m", 0, 0.5, 0.2562], ["Se", "4n", 0.2362, 0.2362, 0.3885], ["Se", "4n", 0.2689, 0.2689, 0.8611]], "relaxed_in": "r²SCAN+rVV10", "starting_structure": "a calculated one, made by putting other elements into a structure from the Materials Project or the Crystallography Open Database and relaxing it with the learned potential PET-OMat"}, "values": {"r²SCAN_gap_without_the_coupling_eV": 1.82, "r²SCAN_gap_with_the_coupling_eV": 1.82, "valence_top_at": "A", "conduction_bottom_at": "Γ", "valence_spin_splitting_meV": 0, "valence_spin_splitting_coefficient_α_eV_Å": "under 0.05", "conduction_spin_splitting_meV": 0, "conduction_spin_splitting_coefficient_α_eV_Å": "under 0.05"}, "ground_state": {"method": "r²SCAN+rVV10", "program": "dft", "energy_above_hull_meV_per_atom": 14, "magnetic_order": "none"}, "notes_on_the_results": {"notes": ["Without the coupling, neither edge is a threefold level that lies clear of the other bands, so no split-off energy is given.", "Spins at the valence edge: the band's two branches lie within 1 meV of each other. Near A they have no splitting that is linear in k, or one with a coefficient under 0.05 eV Å.", "Spins at the conduction edge: the band's two branches lie within 1 meV of each other. Near Γ they have no splitting that is linear in k, or one with a coefficient under 0.05 eV Å. The fit gives about 0.024, which is too small to be resolved here."]}, "run_times": {"this_property": ["r²SCAN single point, 2 runs (14 atoms): 12 s (32 k-points) and 25 s (128 k-points) on 4 vCPUs (AMD EPYC).", "r²SCAN single point with band energies, 2 runs (14 atoms, 32 k-points): 16 s (bands at 12 k-points) and 23 s (bands at 26 k-points) on 4 vCPUs (AMD EPYC).", "r²SCAN+SOC single point with band energies (14 atoms, 32 k-points, with a search for the band edges over many further k-points): 66 s on 16 vCPUs (AMD EPYC).", "Together these used 23 vCPU-minutes."]}}